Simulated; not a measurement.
{"formula": "Y2Cu4Ge3Si", "space_group": "P-4m2", "property": "relaxed structure and formation energy", "method": {"name": "r²SCAN", "program": "dft", "known_error": "On alloys and other crystals with few anions or none in our tests, it missed measured formation enthalpies by 0.05 eV per atom and volumes by 1.5% on average. Its competing phases and elements may have used any of our builds. Put on one zero, their energies agreed within 0.13 meV per atom in nine of ten, but about one magnetic run in fifty ended in another state."}, "notes": ["A learned potential took the relaxation's first steps, and DFT finished it. No distortion of lower symmetry was looked for, except any that an order of spins or orbitals brings, so the crystal may be unstable against one.", "The hull is built from a list of measured and predicted phases of these elements, in the same method. Most of those were relaxed by a learned potential and then loosely by DFT, which in a few left the potential's cell as it was.", "In our tests the cohesive energies of 22 transition metals missed by 0.4 eV per atom on average, and a compound carries its elements' errors in proportion.", "The states at the Fermi level are averaged over about 0.1 eV.", "A label such as Cu1 counts that element's sites, in the structure's order.", "The formation energy is relative to hcp Y (ferromagnetic in r²SCAN, unlike the real metal; the moments lower that metal by about 40 meV per Y atom), fcc Cu, diamond Ge and diamond Si.", "Our list of phases has no other structure of this formula, so none was compared."], "structure": {"cell": {"a": 4.057, "c": 10.003}, "sites": [["Y", "2g", 0, 0.5, 0.2488], ["Cu", "1a", 0, 0, 0], ["Cu", "1b", 0.5, 0.5, 0], ["Cu", "2g", 0, 0.5, 0.6297], ["Ge", "1c", 0.5, 0.5, 0.5], ["Ge", "2g", 0, 0.5, 0.8658], ["Si", "1d", 0, 0, 0.5]], "relaxed_in": "r²SCAN", "before_relaxation": {"source": "a calculated one from the Alexandria database", "space_group": "P-4m2", "cell": {"a": 4.086, "c": 10.087}, "sites": [["Y", "2g", 0, 0.5, 0.2491], ["Cu", "1a", 0, 0, 0], ["Cu", "1b", 0.5, 0.5, 0], ["Cu", "2g", 0, 0.5, 0.63], ["Ge", "1c", 0.5, 0.5, 0.5], ["Ge", "2g", 0, 0.5, 0.8655], ["Si", "1d", 0, 0, 0.5]]}}, "values": {"formation_energy_eV_per_atom": -0.511, "energy_above_hull_meV_per_atom": 61, "cohesive_energy_eV_per_atom": 4.52, "band_gap_eV": 0.0, "states_at_fermi_level_per_eV_per_atom": 0.33, "unenhanced_sommerfeld_coefficient_mJ_per_K2_per_mol_of_atoms": 0.78, "density_g_per_cm3": 6.84, "volume_Å3_per_atom": 16.46, "magnetic_order": "none", "dimensions_of_bonding": 3, "is_polar": false, "nearest_neighbours_Å": {"Cu–Ge": 2.36, "Cu–Si": 2.41, "Y–Ge": 3.09}, "neighbours": {"Y": "6 Ge (4 at 3.09 and 2 at 3.23 Å), 8 Cu (4 at 3.12 and 4 at 3.21 Å) and 2 Si at 3.23 Å [1 more Ge at 3.83 Å]", "Cu1 and Cu2": "4 Ge at 2.43 Å, 4 Cu at 2.87 Å and 4 Y at 3.21 Å", "Cu3": "3 Ge (1 at 2.36 and 2 at 2.41 Å), 2 Si at 2.41 Å and 4 Y at 3.12 Å", "Ge1": "4 Cu at 2.41 Å, 4 Si at 2.87 Å and 4 Y at 3.23 Å [distorted cuboctahedron]", "Ge2": "5 Cu (1 at 2.36 and 4 at 2.43 Å) and 4 Y at 3.09 Å", "Si": "4 Cu at 2.41 Å, 4 Ge at 2.87 Å and 4 Y at 3.23 Å [distorted cuboctahedron]"}, "shortest_distances_of_other_pairs_Å": {"Ge–Ge": 3.93}, "lowest_mixture_of_other_formulas": [{"formula": "YCu2Ge2", "space_group": "I4/mmm", "share_of_atoms": 0.75, "formation_energy_eV_per_atom": -0.552, "structure_is_from": "the Materials Project"}, {"formula": "YCu2Si2", "space_group": "I4/mmm", "share_of_atoms": 0.25, "formation_energy_eV_per_atom": -0.632, "structure_is_from": "the Materials Project"}], "energy_above_that_mixture_meV_per_atom": 61}, "notes_on_the_results": {"notes": ["No lower state came from starting with parallel spins."]}, "run_times": {"relaxation_and_ground_state": ["The learned potential PET-MAD, first guess at the structure, which DFT may not use (10 atoms): 10 s on 4 vCPUs (Intel Xeon).", "r²SCAN single point, 5 runs (10 atoms): from 16 s (196 k-points, spin-polarised, light settings) to 49 s (576 k-points) on 4 vCPUs (Intel Xeon), summing to 2.0 min.", "r²SCAN relaxation, 2 runs (10 atoms, 5 steps): 15 s (256 k-points) and 22 s (576 k-points) on 16 vCPUs (Intel Xeon).", "r²SCAN single point with band energies (10 atoms, 256 k-points, bands at 148 k-points): 10 s on 16 vCPUs (AMD EPYC).", "Together these used 21 vCPU-minutes."]}}